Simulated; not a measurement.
{"formula": "MgZnSe2", "space_group": "Pna2_1", "property": "point defect", "of": {"defect": "Dy on Zn's site"}, "method": {"name": "r²SCAN+rVV10 supercell at one k-point, searched from several starting structures in PBEsol, corrected for its size, and set against HSE06's band edges, with the 4f electrons of Dy held in the core, as many as Dy³⁺ has", "program": "VASP 6.6.1, with our DFT code for the band edges and the permittivity, and pydefect 0.10.1 for the correction", "known_error": "This sort of defect wasn't checked systematically, but donors' levels deeper than 0.1 eV were 0.4 eV from measured ones on average, and anion vacancies' 0.6 eV; any level at which the 4f shell of Dy gains or loses an electron is missing, and so is any charge that needs one; formation energies were 0.5 eV off for Schottky and Frenkel pairs, nearly all in halides, and a like calculation of neutral oxygen vacancies was 0.8 eV off."}, "notes": ["Charges from +1 to −3 were calculated, in a supercell of 48 atoms whose images lie 9.7 Å apart. There, at one mean-value k-point, away from Γ, VASP relaxed 20 defect structures with PBEsol, and then, with r²SCAN+rVV10, the best at each charge that the defect held. A relaxation stops, often at its first step in the second functional, once it is predicted to gain under 4 meV more in the first or 8 meV in the second, and that gain is counted. One that runs out of steps may have up to 50 meV left. The size correction (after Kumagai and Oba) uses a static permittivity of 7.7 to 8.1 by axis.", "Only the nearest neighbours are listed, so longer bonds may be left out.", "The remaining notes are on the crystal's structure and ground state.", "The gap in r²SCAN+rVV10 is typically 20 to 30% too narrow, by our tests."], "caution": "Some of these results are doubtful; see the notes after them.", "values": {"stable_charges": null, "transition_levels": null, "formation_energy_with_fermi_level_at_valence_band_top_eV": null, "formation_energy_with_fermi_level_in_mid_gap_eV": null}, "structure": {"cell": {"a": 7.081, "b": 8.201, "c": 6.677}, "sites": [["Mg", "4a", 0.0867, 0.1235, 0], ["Zn", "4a", 0.0802, 0.6258, 0.0021], ["Se", "4a", 0.0743, 0.6182, 0.3691], ["Se", "4a", 0.0912, 0.1324, 0.3847]], "relaxed_in": "r²SCAN+rVV10", "starting_structure": "a calculated one from the Alexandria database"}, "ground_state": {"method": "r²SCAN+rVV10", "program": "our DFT code", "energy_above_hull_meV_per_atom": 24, "magnetic_order": "none"}, "notes_on_the_results": {"notes": ["The band edges are HSE06's, by our DFT code, 3.1 eV apart. Aligned by the mean electrostatic potential, HSE06's valence-band top lies 0.33 eV below r²SCAN+rVV10's, and its conduction-band bottom 0.15 eV above r²SCAN+rVV10's, whose gap is 2.64 eV with the supercell's settings. Unless it is said below, a deep level stays put while those edges move, so its depth changes by that edge's shift.", "The defect's levels aren't settled, since at a charge of −1 the whole cell rearranged. Started from the same rearrangement, the perfect supercell gains nothing that matters in PBEsol, so the rearrangement is the defect's own, and reaches too far for this cell.", "The study goes on without counting those runs of the defect, so none of the numbers below is settled. As the Fermi level rises through the gap, the defect's charge goes from +1 to 0. (+1/0) is shallow: no deeper state of its electron was found, and a hydrogen-like model with a calculated band mass of 0.18 free-electron masses binds it by roughly 0.041 eV.", "At a charge of +1, it has 4 Se at 2.69 Å, where Zn had 4 Se at 2.45 Å.", "Formation energy, not settled: 0.92 eV with the Fermi level in mid-gap (−0.64 eV at the valence-band top and 2.44 eV at the conduction-band bottom), under the conditions of growth that favour the defect most, with chemical potentials, counted from the elements at 0 K, of −3.01 eV for Dy and 0.00 eV for Zn, in equilibrium with elemental Zn, solid ZnSe from the Materials Project and solid Dy₂Se₃ from the Materials Project. Where the energy is below zero, the defect would form until it had moved the Fermi level. These energies put the crystal 24 meV per atom above its competing phases of other formulas, which is within the functional's error, so it is taken as level with them, which narrows the chemical potentials' range or fixes them.", "At a charge of −1 and −3 at least one starting structure didn't settle, or rearranged the whole cell, and is left out. The 4f electrons of Dy are held in the core, so any band edge, level or trapping that they would bring is left out.", "These further numbers aren't settled. Another state at a charge of −1 isn't counted, since the whole cell rearranged. If it is counted, then by r²SCAN+rVV10's own states, at +1, 0, −1, −2 and −3, (+1/−1) lies 0.17 eV below the conduction-band bottom."]}, "run_times": {"this_property": ["Our DFT code, r²SCAN single point, 2 runs (16 atoms): 19 s (36 k-points) and 34 s (96 k-points) on 4 vCPUs (AMD EPYC).", "Our DFT code, r²SCAN single point with band energies (16 atoms, 36 k-points, bands at 72 k-points): 19 s on 16 vCPUs (AMD EPYC).", "Our DFT code, r²SCAN single point with band energies (16 atoms, 36 k-points, bands at 5 k-points): 22 s on 4 vCPUs (AMD EPYC).", "Our DFT code, HSE06 single point (16 atoms, 36 k-points): 2.2 min on 16 vCPUs (AMD EPYC).", "Our DFT code, r²SCAN single point with band energies (16 atoms, 54 k-points, bands at 4 k-points): 27 s on 4 vCPUs (AMD EPYC).", "Our DFT code, r²SCAN DFPT Γ-point phonons, permittivity and Born charges with their ground state (16 atoms, 48 k-points, further k-points of its own for the field's response): 2.1 min on 16 vCPUs (AMD EPYC).", "pydefect, finite-size charge corrections, 31 runs: 2 to 5 s each on 4 vCPUs, summing to 1.7 min.", "Its runs, timed or not, include those on the perfect crystal, and any on an element, but not those behind its hull of competing phases."]}}